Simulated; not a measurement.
{"formula": "LaPdCu", "space_group": "C2/m", "property": "electric field gradients and quadrupole couplings", "method": {"name": "r²SCAN", "program": "our DFT code", "known_error": "In our tests on 74 crystals, 83 quadrupole couplings of various elements lay typically 10% from the measured ones, and within 25% four times in five, though small ones can be far off."}, "notes": ["The gradients are for atoms at rest. Vzz is the tensor's principal value of largest size. A coupling is the size of eQVzz/h, for the isotope's tabulated quadrupole moment Q (Stone, IAEA, INDC(NDS)-0833, 2021).", "The gradient at Pd is what is left of large parts that cancel. In our repeats of gradients over 0.3 × 10²¹ V/m² that passed our other checks, our DFT code's and VASP's sizes differed by over a quarter at 3 of 36 sites of Pd and 12 of 55 of Pt."], "caution": "Some of these results are doubtful; see the notes after them.", "values": {"sites": {"La": {"Vzz_1e21_V_per_m2": 4.25, "asymmetry": 0.38, "isotope": "139La", "quadrupole_coupling_size_MHz": 21.2, "highest_NQR_line_MHz": 4.47}, "Pd": {"Vzz_1e21_V_per_m2": 7.85, "asymmetry": 0.25, "isotope": "105Pd", "quadrupole_coupling_size_MHz": 125, "highest_NQR_line_MHz": 37.1}, "Cu": {"Vzz_1e21_V_per_m2": 4.29, "asymmetry": 0.04, "Vzz_axis": "at 90° to its shortest bond (to Cu)", "isotope": "63Cu", "quadrupole_coupling_size_MHz": 22.8, "highest_NQR_line_MHz": 11.4}}}, "structure": {"cell": {"a": 10.462, "b": 4.458, "c": 7.331, "beta": 132.62}, "sites": [["La", "4i", 0.0327, 0, 0.2834], ["Pd", "4i", 0.3249, 0, 0.2835], ["Cu", "4i", 0.3443, 0, 0.8915]], "relaxed_in": "r²SCAN", "starting_structure": "a calculated one from the Alexandria database"}, "ground_state": {"method": "r²SCAN", "program": "our DFT code", "energy_above_hull_meV_per_atom": 35, "magnetic_order": "none"}, "notes_on_the_results": {"notes": ["By Löwdin's projections, Cu's d orbitals hold 9.75 electrons, and dxy + dx²−y² − (dxz + dyz)/2 − dz² is 0.00, with z along the axis of Vzz. These counts move charge from anions to cations, so they compare only between sites with like neighbours, and to about 0.03 electron. A positive imbalance makes Vzz more positive, but uneven p orbitals, which aren't counted, often outweigh it.", "At La and Pd, a coarser mesh of k-points may change the gradient by up to a quarter, or by 0.04 × 10²¹ V/m² where it is small.", "The remaining notes are on the crystal's structure and ground state.", "Another structure of this formula, one from Alexandria in space group P-6m2, lies 12 meV per atom below the crystal."]}, "run_times": {"this_property": ["Our DFT code, r²SCAN single point with electric field gradients, 2 runs (6 atoms): 9 s (1,440 k-points) and 22 s (3,240 k-points) on 16 vCPUs (AMD EPYC).", "Our DFT code, r²SCAN single point (6 atoms, 768 k-points): 43 s on 4 vCPUs (Intel Xeon).", "Together these used 11 vCPU-minutes."]}}